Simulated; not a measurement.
{"formula": "NiP2", "space_group": "C2/c", "property": "Seebeck coefficient against doping and temperature", "of": {"carriers": "electrons"}, "method": {"name": "Boltzmann equation at a constant relaxation time, on r²SCAN's bands with spin–orbit coupling", "program": "The DFT code and BoltzTraP2 26.3.1", "known_error": "In our tests on 18 doped crystals with gaps under 1 eV in r²SCAN, it missed 76 measured coefficients by 24 μV/K in the median, and nine in ten by under 100."}, "notes": ["BoltzTraP2 interpolated the bands from 651 k-points that symmetry leaves distinct, and misses further points near the edges by about 1 meV.", "The undoped values hang on the gap, and the coefficient above all on the assumption that electrons and holes have the same relaxation time. At 300 K they hold only for a perfect crystal, since a real one's defects can outnumber so few carriers. At 300 K the coefficient can be tens of μV/K off, since the sums count no state over 18 kT from the Fermi level.", "Each mass is that of one parabolic band with as many electrons and the same conductivity or Seebeck coefficient. Those are of the electrons alone, and count the undoped crystal's own among them.", "The values without an axis are for grains of all orientations side by side. In so low a symmetry the axes are the conductivity's principal ones, which are found anew at each doping and temperature.", "While one sign of carrier conducts, the coefficient depends on how the relaxation time changes with energy, and not on its length. The second set of values has scattering in proportion to the density of states, which in doped crystals missed measurements by more, nearly always falling short, and sometimes had the wrong sign.", "Doping only moves the Fermi level in the static crystal's bands, which is crude at 10²¹ per cm³. Phonon drag and polarons are left out, and whether the crystal can be so doped or so heated isn't calculated.", "The remaining notes are on the crystal's structure and ground state.", "A real form can lie above another if it is made at high pressure or temperature. DFT can also misrank two forms, as r²SCAN puts rutile above anatase, and hcp Co above bcc."], "caution": "Some of these results are doubtful; see the notes after them.", "values": {"net_doping_per_cm3": [1e+18, 1e+19, 1e+20, 1e+21], "seebeck_coefficient_microvolt_per_K": {"300 K": [-409, -221, -84, -49], "600 K": [-314, -321, -161, -87], "900 K": [-184, -240, -228, -122]}, "seebeck_coefficient_with_scattering_by_density_of_states_microvolt_per_K": {"300 K": [-339, -156, -39, 27], "600 K": [-375, -245, -81, 21], "900 K": [-265, -246, -126, -2]}, "seebeck_coefficient_by_axis_microvolt_per_K": {"best conducting": {"300 K": [-409, -222, -83, -35], "600 K": [-314, -318, -155, -69], "900 K": [-174, -232, -213, -102]}, "second": {"300 K": [-406, -219, -92, -66], "600 K": [-305, -337, -189, -109], "900 K": [-208, -254, -267, -143]}, "third": {"300 K": [-408, -220, -78, -96], "600 K": [-337, -325, -171, -143], "900 K": [-219, -277, -272, -179]}}, "conductivity_over_relaxation_time_1e18_per_ohm_m_s": {"300 K": [0.14, 1.4, 12, 69], "600 K": [0.27, 1.2, 11, 65], "900 K": [1.8, 2.2, 9.1, 60]}, "conductivity_over_relaxation_time_by_axis_1e18_per_ohm_m_s": {"best conducting": {"300 K": [0.33, 3.2, 28, 140], "600 K": [0.62, 2.8, 25, 130], "900 K": [3.9, 4.8, 20, 120]}, "second": {"300 K": [0.056, 0.54, 4.8, 44], "600 K": [0.12, 0.51, 4.7, 42], "900 K": [0.88, 1.1, 4.6, 40]}, "third": {"300 K": [0.038, 0.37, 3.1, 23], "600 K": [0.07, 0.32, 2.8, 24], "900 K": [0.5, 0.62, 2.7, 25]}}, "undoped_seebeck_coefficient_microvolt_per_K": {"300 K": -362, "600 K": -225, "900 K": -176}, "undoped_seebeck_coefficient_with_scattering_by_density_of_states_microvolt_per_K": {"300 K": -791, "600 K": -398, "900 K": -268}, "undoped_seebeck_coefficient_by_axis_microvolt_per_K": {"best conducting": {"300 K": -322, "600 K": -219, "900 K": -165}, "second": {"300 K": -456, "600 K": -237, "900 K": -203}, "third": {"300 K": -603, "600 K": -258, "900 K": -210}}, "undoped_conductivity_over_relaxation_time_1e18_per_ohm_m_s": {"300 K": 0.00072, "600 K": 0.21, "900 K": 1.7}, "undoped_conductivity_over_relaxation_time_by_axis_1e18_per_ohm_m_s": {"best conducting": {"300 K": 0.0017, "600 K": 0.49, "900 K": 3.8}, "second": {"300 K": 0.00029, "600 K": 0.092, "900 K": 0.86}, "third": {"300 K": 0.00017, "600 K": 0.055, "900 K": 0.49}}, "undoped_carriers_of_each_sign_per_cm3": {"300 K": 3800000000000000.0, "600 K": 1.4e+18, "900 K": 1.4e+19}, "fermi_level_above_the_conduction_band_bottom_eV": {"300 K": [-0.05, 0.01, 0.13, 0.36], "600 K": [-0.14, -0.05, 0.1, 0.34], "900 K": [-0.12, -0.1, 0.05, 0.31]}, "conductivity_mass_in_electron_masses": {"300 K": [0.2, 0.21, 0.24, 0.41], "600 K": [0.23, 0.24, 0.26, 0.43], "900 K": [0.29, 0.29, 0.32, 0.47]}, "seebeck_mass_in_electron_masses": {"300 K": [0.52, 0.53, 0.63, 1.6], "600 K": [0.63, 0.64, 0.73, 1.5], "900 K": [0.83, 0.84, 0.92, 1.5]}, "highest_power_factor_over_relaxation_time_1e10_W_per_m_K2_s": {"300 K": 16, "600 K": 49, "900 K": 89}, "doping_at_that_power_factor_per_cm3": {"300 K": 1e+21, "600 K": 1e+21, "900 K": 1e+21}, "seebeck_coefficient_at_that_power_factor_microvolt_per_K": {"300 K": -49, "600 K": -87, "900 K": -122}, "with_a_coefficient_of_at_least_100_microvolt_per_K": {"highest_power_factor_over_relaxation_time_1e10_W_per_m_K2_s": {"300 K": 8.7, "600 K": 40}, "doping_at_that_power_factor_per_cm3": {"300 K": 5e+19, "600 K": 5e+20}, "seebeck_coefficient_at_that_power_factor_microvolt_per_K": {"300 K": -113, "600 K": -100}}, "gap_of_these_bands_eV": 0.49}, "structure": {"cell": {"a": 6.472, "b": 5.574, "c": 5.596, "beta": 119.16}, "sites": [["Ni", "4c", 0.25, 0.25, 0], ["P", "8f", 0.1953, 0.115, 0.3332]], "relaxed_in": "r²SCAN", "starting_structure": "a measured one from the Crystallography Open Database"}, "ground_state": {"method": "r²SCAN", "program": "dft", "energy_above_hull_meV_per_atom": 20, "magnetic_order": "none"}, "notes_on_the_results": {"notes": ["The undoped crystal's own electrons and holes change the coefficient by 10 μV/K or more up to 10¹⁸ per cm³ at 600 K and up to 10¹⁹ at 900 K, and the second set's often at heavier doping and lower temperature too. Those values hang on the gap, and on giving electrons and holes the same relaxation time. r²SCAN usually makes a gap too narrow.", "The bands have a gap of 0.49 eV, against a gap of 0.49 eV without spin–orbit coupling.", "Within 0.3 eV of their bottom, the conduction bands have minima at a point near k = (0.5, 0, −0.62) (2 valleys). Here k is in the reciprocal axes of the conventional cell. Valleys with a barrier of under 15 meV between them count as one.", "The highest power factor is sought among the dopings of 10¹⁷ to 10²¹ per cm³ that give the coefficient the carriers' own sign, and leave the Fermi level within 0.5 eV of the gap. At 300, 600 and 900 K it is still rising at one of those limits. At 300 and 600 K its coefficient is under 100 μV/K in size, so the carriers' own conduction of heat would leave a poor thermoelectric.", "The remaining notes are on the crystal's structure and ground state.", "The crystal lies 20 meV per atom above another structure of this formula, one built by analogy with a form of CoP₂, in space group Pnnm.", "In r²SCAN, a gap as narrow as this crystal's is often half the real one, or less."]}, "run_times": {"this_property": ["r²SCAN+SOC single point with band energies, 3 runs (6 atoms, 216 k-points): from 10 s (bands at 128 k-points) to 16 s (bands at 263 k-points) on 16 vCPUs (AMD EPYC), summing to 41 s.", "BoltzTraP2, band interpolation and Boltzmann transport (6 atoms, 7 bands, 651 irreducible k-points): 11 s on 4 vCPUs (AMD EPYC).", "BoltzTraP2, band interpolation and search for valleys (6 atoms, 7 bands, 651 irreducible k-points): 8 s on 4 vCPUs (AMD EPYC).", "Together these used 12 vCPU-minutes."]}}